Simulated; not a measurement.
{"formula": "Sr3Co3N5", "space_group": "P-1", "property": "relaxed structure and formation energy", "method": {"name": "r²SCAN", "program": "dft", "known_error": "On magnetic metals in our tests, it missed measured formation enthalpies by 0.08 eV per atom and volumes by 2% on average. Its competing phases and elements may have used any of our builds. Put on one zero, their energies agreed within 0.13 meV per atom in nine of ten, but about one magnetic run in fifty ended in another state."}, "notes": ["A learned potential took the relaxation's first steps, and DFT finished it. No distortion of lower symmetry was looked for, except any that an order of spins or orbitals brings, so the crystal may be unstable against one.", "The hull is built from a list of measured and predicted phases of these elements, in the same method. Most of those were relaxed by a learned potential and then loosely by DFT, which in a few left the potential's cell as it was.", "In our tests the cohesive energies of 22 transition metals missed by 0.4 eV per atom on average, and a compound carries its elements' errors in proportion.", "A label such as Sr1 counts that element's sites, in the structure's order.", "r²SCAN can give a metal moments that are too large, or that the real one lacks, and can choose the wrong order.", "r²SCAN puts the magnetic metals Cr, Fe and Co too low in energy beside many of their compounds, so this crystal's energy above the hull may be too high."], "caution": "Some of these results are doubtful; see the notes after them.", "structure": {"cell": {"a": 5.66, "b": 7.176, "c": 8.559, "alpha": 108.55, "beta": 103.98, "gamma": 94.59}, "sites": [["Sr", "2i", 0.1697, 0.3638, 0.3728], ["Sr", "2i", 0.1541, 0.1782, 0.7046], ["Sr", "2i", 0.3126, 0.9135, 0.109], ["Co", "2i", 0.1901, 0.4584, 0.0706], ["Co", "2i", 0.41, 0.8207, 0.4732], ["Co", "2i", 0.3954, 0.6152, 0.7933], ["N", "2i", 0.1353, 0.5566, 0.8829], ["N", "2i", 0.3126, 0.2142, 0.0214], ["N", "2i", 0.2589, 0.0312, 0.4116], ["N", "2i", 0.2971, 0.7166, 0.618], ["N", "2i", 0.4303, 0.6163, 0.2775]], "relaxed_in": "r²SCAN", "before_relaxation": {"source": "a calculated one from the Materials Project", "space_group": "P-1", "cell": {"a": 5.626, "b": 7.527, "c": 8.427, "alpha": 110.68, "beta": 103.92, "gamma": 99.66}, "sites": [["Sr", "2i", 0.1665, 0.355, 0.3854], ["Sr", "2i", 0.1984, 0.1859, 0.7286], ["Sr", "2i", 0.272, 0.927, 0.0961], ["Co", "2i", 0.1758, 0.4767, 0.0881], ["Co", "2i", 0.4059, 0.8227, 0.4863], ["Co", "2i", 0.4168, 0.6223, 0.8028], ["N", "2i", 0.1641, 0.5476, 0.8946], ["N", "2i", 0.232, 0.2272, 0.054], ["N", "2i", 0.2587, 0.0055, 0.4123], ["N", "2i", 0.3186, 0.751, 0.6564], ["N", "2i", 0.4346, 0.5974, 0.3093]]}}, "values": {"formation_energy_eV_per_atom": -0.437, "energy_above_hull_meV_per_atom": 82, "cohesive_energy_eV_per_atom": 4.39, "band_gap_eV": 0.0, "states_at_fermi_level_per_eV_per_atom": 0.29, "unenhanced_sommerfeld_coefficient_mJ_per_K2_per_mol_of_atoms": 0.67, "density_g_per_cm3": 5.37, "volume_Å3_per_atom": 14.32, "magnetic_order": "antiferromagnetic", "kind_of_order_is_decided_in_this_method": true, "net_moment_μB_per_formula_unit": 0.0, "dimensions_of_bonding": 3, "is_polar": false, "nearest_neighbours_Å": {"Co–N": 1.84, "Sr–N": 2.46}, "neighbours": {"Sr1": "8 N (5 at 2.58 to 2.69 and 3 at 3.10 to 3.24 Å) and 5 Co at 2.90 to 3.21 Å", "Sr2": "6 N (5 at 2.46 to 2.68 and 1 at 3.37 Å), 5 Co at 3.09 to 3.37 Å and 1 Sr at 3.28 Å [1 more N at 3.60 Å]", "Sr3": "7 N at 2.50 to 3.40 Å, 6 Co at 3.03 to 3.41 Å and 1 Sr at 3.28 Å [1 more N at 3.96 Å]", "Co1": "4 N at 1.89 to 1.98 Å and 2 Co at 2.42 and 2.53 Å [CoN₄ tetrahedron, angles 101 to 117°]", "Co2": "4 N at 1.84 to 1.95 Å and 1 Co at 2.54 Å [CoN₄ tetrahedron, angles 98 to 119°]", "Co3": "4 N at 1.86 to 2.00 Å and 1 Co at 2.53 Å [CoN₄ tetrahedron, angles 94 to 113°]", "N1 and N5": "3 Co at 1.88 to 2.00 Å and 3 Sr at 2.61 to 2.97 Å", "N2": "2 Co at 1.90 and 1.98 Å (82° apart) and 5 Sr (3 at 2.50 to 2.72 and 2 at 3.18 to 3.40 Å)", "N3": "2 Co at 1.93 and 1.95 Å (82° apart) and 4 Sr at 2.46 to 2.62 Å", "N4": "2 Co at 1.84 and 1.86 Å (144° apart) and 5 Sr (2 at 2.63 to 2.68 and 3 at 3.10 to 3.37 Å)"}, "lowest_mixture_of_other_formulas": [{"formula": "SrN2", "space_group": "I4/mmm", "share_of_atoms": 0.545, "formation_energy_eV_per_atom": -0.654, "structure_is_from": "the Materials Project"}, {"formula": "SrCoN", "space_group": "P4/mmm", "share_of_atoms": 0.273, "formation_energy_eV_per_atom": -0.595, "structure_is_from": "our own calculations"}, {"formula": "Co", "share_of_atoms": 0.182}], "energy_above_that_mixture_meV_per_atom": 82}, "notes_on_the_results": {"notes": ["The states at the Fermi level are averaged over about 0.1 eV. Its bands overlap so little that this average may be what gives it most of them, so they and the Sommerfeld coefficient are only rough.", "The crystal's relaxation moved far from the starting structure.", "Through its 8 N, Sr1 shares faces with 2 Sr and 3 Co, edges with 4 Sr and 3 Co, and corners with 12 Sr and 4 Co. Through its 6 N, Sr2 shares a face with 1 Sr, edges with 4 Sr and 4 Co, and corners with 8 Sr (Sr–N–Sr 98 to 172°) and 6 Co. Through its 7 N, Sr3 shares faces with 2 Sr, edges with 4 Sr and 6 Co, and corners with 10 Sr and 4 Co. Through its 4 N, Co1 shares a face with 1 Sr, edges with 3 Sr and 2 Co, and corners with 6 Sr and 3 Co (Co–N–Co 122 to 161°). Through its 4 N, Co2 shares a face with 1 Sr, edges with 5 Sr and 1 Co, and corners with 4 Sr and 3 Co (Co–N–Co 132 to 144°). Through its 4 N, Co3 shares a face with 1 Sr, edges with 5 Sr and 1 Co, and corners with 4 Sr and 4 Co (Co–N–Co 122 to 161°).", "The formation energy is relative to fcc Sr (ferromagnetic in r²SCAN, unlike the real metal; the moments lower that metal by about 8 meV per Sr atom), ferromagnetic fcc Co (lower in r²SCAN than its usual form) and N₂ molecules.", "No other structure of this formula was found to lie lower.", "It has no gap, as the valence and conduction bands overlap, by at least 0.07 eV.", "Without a U, r²SCAN may turn an insulating nitride with moments into a metal: in our tests HSE06 opened a gap of over 0.3 eV in 12 of 40 such metals."]}, "run_times": {"relaxation_and_ground_state": ["The learned potential PET-OMat, first guess at the structure, which DFT may not use (22 atoms): 9 s on 4 vCPUs (Intel Xeon).", "r²SCAN single point (22 atoms, 36 k-points, spin-polarised): 3.3 min on 16 vCPUs (AMD EPYC).", "r²SCAN relaxation, 7 runs (spin-polarised): from 34 s (22 atoms, 140 k-points, 2 steps) to 2.9 min (22 atoms, 175 k-points, 16 steps) on 16 vCPUs (AMD EPYC), summing to 14 min.", "r²SCAN single point, 59 runs: from 17 s (22 atoms, 175 k-points, light settings) to 3.4 min (22 atoms, 175 k-points, spin-polarised, light settings) on 16 vCPUs, summing to 55 min.", "r²SCAN single point with band energies, 3 runs (44 atoms, 160 k-points, spin-polarised): from 1.9 min (bands at 15 k-points) to 5.2 min (bands at 229 k-points) on 16 vCPUs (AMD EPYC), summing to 9.3 min.", "Together these used 22 vCPU-hours."]}}